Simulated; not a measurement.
{"formula": "VFe8", "space_group": "I4/mmm", "property": "plasma frequency and Fermi velocity", "method": {"name": "r²SCAN", "program": "The DFT code and BoltzTraP2 26.3.1", "known_error": "In our tests on 28 metals, its plasma frequencies missed the measured ones by 13% in the median and were mostly too high, most of all in the magnets Fe and FeSn, at 1.7 and 2.6 times the measured."}, "notes": ["BoltzTraP2 interpolated the bands from 560 irreducible k-points. The sums over the Fermi surface are at 300 K, without spin–orbit coupling. The plasma frequency is Drude's, unscreened. All electrons are taken to have one mean free path λ, which isn't calculated. Correlations that make electrons heavier are left out.", "These are the figures of the magnetic order that is given, and can change much with that order.", "The remaining notes are on the crystal's structure and ground state.", "r²SCAN puts the magnetic metals Cr, Fe and Co too low in energy beside many of their compounds, so one that has been made can seem unstable, most of all where that element is among its competing phases.", "r²SCAN can give a metal moments that are too large, or that the real one lacks, and can choose the wrong order."], "values": {"plasma_frequency_eV": 4.79, "rms_fermi_velocity_1e5_m_per_s": 4.39, "resistivity_times_mean_free_path_1e-16_ohm_m2": 11.0, "lowest_plasma_frequency_eV": 4.63, "highest_plasma_frequency_eV": 5.1, "resistivity_times_mean_free_path_along_best_axis_1e-16_ohm_m2": 9.26, "resistivity_times_mean_free_path_along_worst_axis_1e-16_ohm_m2": 12.2, "spin_polarisation_of_current_percent": 22}, "structure": {"cell": {"a": 8.524, "c": 2.918}, "sites": [["V", "2a", 0, 0, 0], ["Fe", "8h", 0.3322, 0.3322, 0], ["Fe", "8i", 0.3348, 0, 0]], "relaxed_in": "r²SCAN", "starting_structure": "a calculated one from the Open Quantum Materials Database"}, "ground_state": {"method": "r²SCAN", "program": "dft", "energy_above_hull_meV_per_atom": 11, "magnetic_order": "ferrimagnetic"}, "notes_on_the_results": {"notes": ["The plasma frequency is 4.63 eV in the ab plane and 5.10 along c, with a root mean square of 4.79.", "The resistivity times λ is 12.2 × 10⁻¹⁶ Ω m² in the ab plane and 9.26 along c, with a harmonic mean of 11.0.", "The mean plasma frequency is 3.74 eV for the majority spin and 2.99 eV for the minority spin, which add in squares. In these sums the two spins have 0.18 and 0.36 states per eV and atom, with root-mean-square velocities of 5.97 and 3.35 × 10⁵ m/s. With one relaxation time, the current's spin polarisation is 22%, in favour of the majority spin."]}, "run_times": {"this_property": ["r²SCAN single point with band energies, 6 runs (9 atoms, 768 k-points, spin-polarised): from 12 s (bands at 96 k-points) to 26 s (bands at 320 k-points) on 16 vCPUs (AMD EPYC), summing to 1.9 min.", "BoltzTraP2, band interpolation and Boltzmann transport, 3 runs (9 atoms): from 19 s (16 bands, 96 irreducible k-points) to 24 s (17 bands, 560 irreducible k-points) on 4 vCPUs (AMD EPYC), summing to 66 s.", "Together these used 34 vCPU-minutes."]}}